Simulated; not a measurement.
{"formula": "Sb2OTe2", "space_group": "C2/m", "property": "point defect", "of": {"defect": "Te vacancy", "site": ["Te", "4i", 0.351, 0, 0.4078]}, "method": {"name": "r²SCAN+rVV10 supercell at one k-point, searched from several starting structures in PBEsol, corrected for its size, and set against HSE06's band edges", "program": "VASP 6.6.1, with our DFT code for the band edges and the permittivity, and pydefect 0.10.1 for the correction", "known_error": "Seven anion vacancies' levels were 0.6 eV from measured ones on average; formation energies were 0.5 eV off for Schottky and Frenkel pairs, nearly all in halides, and a like calculation of neutral oxygen vacancies was 0.8 eV off."}, "notes": ["The remaining notes are on the crystal's structure and ground state.", "The ground state's two gaps alone don't show whether spin–orbit coupling has inverted the bands.", "Without spin–orbit coupling, a narrow gap in r²SCAN+rVV10 of a compound of Sb, Te, Hg or Tl can be too wide as well as too narrow."], "caution": "Some of these results are doubtful; see the notes after them.", "structure": {"cell": {"a": 12.039, "b": 4.227, "c": 11.207, "beta": 103.61}, "sites": [["Sb", "4i", 0.1138, 0, 0.3781], ["Sb", "4i", 0.2087, 0, 0.8801], ["O", "4i", 0.2591, 0, 0.0641], ["Te", "4i", 0.351, 0, 0.4078], ["Te", "4i", 0.4268, 0, 0.8213]], "relaxed_in": "r²SCAN+rVV10", "starting_structure": "a guess, made by putting other elements into another crystal's structure, and relaxing or resizing it with learned potentials"}, "values": {"host_band_gap_eV": 0.41, "stable_charges": [2, 1, 0], "further_charges_may_be_stable": true, "transition_levels": [{"charges": "+2/+1", "above_valence_band_eV": 0.07, "below_conduction_band_eV": 0.34}, {"charges": "+1/0", "above_valence_band_eV": null, "below_conduction_band_eV": null}], "formation_energy_with_fermi_level_at_valence_band_top_eV": {"+2": 0.36, "+1": 0.43, "0": null}, "formation_energy_with_fermi_level_in_mid_gap_eV": 0.63, "growth_for_these_energies": {"favours_the_defect": "most", "chemical_potentials_from_elements_at_0_K_eV": {"Te": -0.2}, "in_equilibrium_with": ["the phases into which the crystal would decompose, in its place", "solid Sb₂Te₃ from the Materials Project", "solid Sb₈Te₉"]}, "opposite_growth": {"chemical_potentials_from_elements_at_0_K_eV": {"Te": 0.0}, "in_equilibrium_with": ["the phases into which the crystal would decompose, in its place", "elemental Te"], "adds_to_formation_energy_eV": 0.2}, "unpaired_electrons": {"+2": 0, "+1": 1}}, "ground_state": {"method": "r²SCAN+rVV10", "program": "our DFT code", "energy_above_hull_meV_per_atom": 50, "magnetic_order": "none"}, "notes_on_the_results": {"notes": ["Charges from +2 to 0 were calculated, in a supercell of 50 atoms whose images lie 11.2 Å apart. There, at one mean-value k-point, away from Γ, VASP relaxed eight defect structures with PBEsol, and then, with r²SCAN+rVV10, the best at each charge that the defect held. A relaxation stops, often at its first step in the second functional, once it is predicted to gain under 4 meV more in the first or 8 meV in the second, and that gain is counted. One that runs out of steps may have up to 50 meV left. The size correction (after Kumagai and Oba) uses a static permittivity taken as 13 to over 200 by axis. In our DFT code's perturbation theory with r²SCAN a polar vibration is too near zero in frequency to fix the permittivity, and that vibration is taken as real and very soft. That functional gives this crystal a direct gap of only 0.31 eV, so the permittivity is a rough one, from a coarse k-mesh that avoids the points of high symmetry. Of two sites it is on the one that is lowest at a charge of +2, by 0.03 eV in PBEsol. Its other charges were started only there, and on another site its levels may differ.", "Aligned by the mean electrostatic potential, HSE06's valence-band top lies 0.16 eV below r²SCAN+rVV10's, and its conduction-band bottom 0.08 eV above r²SCAN+rVV10's, whose gap is 0.17 eV with the supercell's settings. These values leave out spin–orbit coupling, which narrows the ground state's gap by 0.03 eV. Unless it is said below, a deep level stays put while those edges move, so its depth changes by that edge's shift.", "The level (+1/0) isn't given: a further electron may well be held like the one before it, but this method can't show how deeply. It isn't known whether the defect can turn negative.", "At a charge of +2, its 3 nearest Sb (at first 2.80 to 3.15 Å away) move by up to 0.5 Å outwards. At a charge of +1, with one unpaired electron and 38% of the atoms' spin on one Sb, its 3 nearest Sb (at first 2.80 to 3.15 Å away) move by up to 0.1 Å outwards and 0.7 Å inwards.", "These energies put the crystal 50 meV per atom above its competing phases of other formulas, so it is taken as level with them, which narrows the chemical potentials' range or fixes them.", "That near the valence-band top, and at so high a charge, (+2/+1) may not lie in the gap at all, given the error of the correction for the cell's size. Not every starting structure settled in the search for a distortion that traps an electron at a charge of +2, so a lower state at a charge of +1 may have been missed.", "These further numbers aren't settled. By r²SCAN+rVV10's own states, at +2, +1 and 0, (+1/0) lies 0.12 eV inside the conduction band.", "These numbers aren't settled, and are only for information. With the Fermi level at the valence-band top, the formation energy came out at 0.83 eV or less at a charge of 0. A bound isn't a run's energy, but that of the next charge with a weakly bound carrier added.", "O₂ is taken as no richer than at 1000 K and 1 bar, and all else is at 0 K. No growth is in equilibrium with so unstable a crystal. Its own atoms' chemical potentials are on average 0.05 eV higher than those that are used, and one element's may be many times that, which would shift the formation energies, but not the levels.", "The level (+2/+1) lies inside r²SCAN's own valence band, and would leave the gap if it moved with that edge to HSE06's."]}, "run_times": {"this_property": ["Our DFT code, r²SCAN single point, 2 runs (10 atoms): 10 s (36 k-points) and 22 s (150 k-points) on 4 vCPUs (AMD EPYC).", "Our DFT code, r²SCAN single point with band energies, 2 runs (10 atoms, 96 k-points): 9 s (bands at 51 k-points) and 17 s (bands at 159 k-points) on 16 vCPUs (AMD EPYC).", "Our DFT code, r²SCAN single point with band energies (10 atoms, 96 k-points, bands at 4 k-points): 24 s on 4 vCPUs (Intel Xeon).", "Our DFT code, HSE06 single point with band energies, 4 runs (10 atoms, 81 k-points): from 2.4 min (bands at 1 k-point) to 9.2 min (bands at 8 k-points) on 16 vCPUs, summing to 21 min.", "Our DFT code, r²SCAN DFPT permittivity and Born charges with their ground state (10 atoms, 30 k-points): 2.1 min on 16 vCPUs (Intel Xeon).", "Our DFT code, r²SCAN DFPT Γ-point phonons with their ground state (10 atoms, 30 k-points): 7.8 min on 16 vCPUs (Intel Xeon).", "pydefect, finite-size charge corrections, 7 runs: 2 to 4 s each on 4 vCPUs (AMD EPYC), summing to 20 s.", "Its runs, timed or not, include those on the perfect crystal, and any on an element, but not those behind its hull of competing phases."]}}